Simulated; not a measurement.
{"formula": "K3CaMg2F9", "space_group": "P-3m1", "property": "relaxed structure and formation energy", "method": {"name": "r²SCAN", "program": "dft", "known_error": "On oxides and halides in our tests, it missed measured formation enthalpies by 0.07 eV per atom and volumes by 1% on average. Its competing phases and elements may have used any of our builds. Put on one zero, their energies agreed within 0.13 meV per atom in nine of ten, but about one magnetic run in fifty ended in another state."}, "notes": ["A learned potential took the relaxation's first steps, and DFT finished it. No distortion of lower symmetry was looked for, except any that an order of spins or orbitals brings, so the crystal may be unstable against one.", "The hull is built from a list of measured and predicted phases of these elements, in the same method. Most of those were relaxed by a learned potential and then loosely by DFT, which in a few left the potential's cell as it was.", "A label such as K1 counts that element's sites, in the structure's order.", "The formation energy is relative to bcc K, fcc Ca, hcp Mg and F₂ molecules.", "Our list of phases has no other structure of this formula, so none was compared.", "The gap of a halide in r²SCAN is typically 25 to 35% too narrow, by our tests."], "values": {"formation_energy_eV_per_atom": -3.614, "energy_above_hull_meV_per_atom": 14, "cohesive_energy_eV_per_atom": 4.68, "band_gap_eV": 7.86, "gap_is_direct": false, "least_direct_gap_eV": 7.96, "density_g_per_cm3": 2.99, "volume_Å3_per_atom": 13.97, "magnetic_order": "none", "dimensions_of_bonding": 3, "is_polar": false, "nearest_neighbours_Å": {"Mg–F": 1.97, "Ca–F": 2.2, "K–F": 2.88}, "neighbours": {"K1": "12 F (6 at 2.88 and 6 at 2.90 Å) [KF₁₂ cuboctahedron]", "K2": "12 F (3 at 2.88, 6 at 2.91 and 3 at 3.01 Å) [KF₁₂ cuboctahedron]", "Ca": "6 F at 2.20 Å [CaF₆ octahedron]", "Mg": "6 F (3 at 1.97 and 3 at 2.01 Å) [MgF₆ octahedron]", "F1": "2 Mg at 2.01 Å (180° apart) and 4 K (2 at 2.88 and 2 at 2.90 Å)", "F2": "1 Mg at 1.97 Å, 1 Ca at 2.20 Å and 4 K (1 at 2.88, 2 at 2.91 and 1 at 3.01 Å)"}, "shortest_distances_of_other_pairs_Å": {"K–Mg": 3.45, "K–Ca": 3.58}, "lowest_mixture_of_other_formulas": [{"formula": "K3Mg2F7", "space_group": "I4/mmm", "share_of_atoms": 0.8, "formation_energy_eV_per_atom": -3.473, "structure_is_by_analogy": true}, {"formula": "CaF2", "space_group": "Fm-3m", "share_of_atoms": 0.2, "formation_energy_eV_per_atom": -4.245, "structure_is_from": "the Materials Project"}], "energy_above_that_mixture_meV_per_atom": 14}, "structure": {"cell": {"a": 5.808, "c": 7.172}, "sites": [["K", "1a", 0, 0, 0], ["K", "2d", "1/3", "2/3", 0.326], ["Ca", "1b", 0, 0, 0.5], ["Mg", "2d", "1/3", "2/3", 0.8453], ["F", "3e", 0.5, 0, 0], ["F", "6i", 0.1753, 0.8247, 0.6832]], "relaxed_in": "r²SCAN", "before_relaxation": {"source": "a calculated one from the Alexandria database", "space_group": "P-3m1", "cell": {"a": 5.902, "c": 7.283}, "sites": [["K", "1a", 0, 0, 0], ["K", "2d", "1/3", "2/3", 0.3261], ["Ca", "1b", 0, 0, 0.5], ["Mg", "2d", "1/3", "2/3", 0.8441], ["F", "3e", 0.5, 0, 0], ["F", "6i", 0.1751, 0.8249, 0.6823]]}}, "notes_on_the_results": {"notes": ["Through its 6 F, Ca shares corners with 6 Mg. Through its 6 F, Mg shares corners with 3 Ca and 3 Mg (Mg–F–Mg 180°). That count leaves out K.", "No moments survive from a start with parallel spins.", "The band gap is indirect, from A to Γ. The least direct gap lies at Γ."]}, "run_times": {"relaxation_and_ground_state": ["The learned potential PET-MAD, first guess at the structure, which DFT may not use (15 atoms): 11 s on 4 vCPUs (AMD EPYC).", "r²SCAN single point, 2 runs (15 atoms): 20 s (243 k-points) and 28 s (4×4×4 k-mesh, spin-polarised) on 4 vCPUs (Intel Xeon).", "r²SCAN relaxation (15 atoms, 4×4×4 k-mesh, 5 steps): 19 s on 4 vCPUs (Intel Xeon).", "r²SCAN single point with band energies, 2 runs (15 atoms, 4×4×4 k-mesh): 7 s (bands at 6 k-points) and 23 s (bands at 39 k-points) on 4 vCPUs (Intel Xeon).", "Together these used 7.2 vCPU-minutes."]}}